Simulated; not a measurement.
{"formula": "LaCrIrO6", "space_group": "P-31c", "property": "phonon spectrum", "method": {"name": "harmonic phonons by finite displacements in r²SCAN+U", "program": "The DFT code for the forces and phonopy 4.13 for the interpolation, with our own scripts for the force constants and sums", "known_error": "In our tests of r²SCAN on magnetic insulators, mostly with a U, the highest optical frequency at Γ, without any longitudinal shift, was typically 1% from the measured one and at worst 35% (17 crystals), and the entropy, which lacks the spins' part, up to 22% too low (4)."}, "notes": ["The force constants are from frozen waves at 4 distinct wavevectors, on a superlattice that is at least 10 Å across.", "The LO–TO splitting is from Born charges and ε∞ found by perturbation theory with PBEsol+U, on the crystal as relaxed in PBEsol+U, with a U of 2.8 eV on Cr and 2.5 eV on Ir, so the longitudinal modes and the highest frequency are less sure than the rest.", "The sums over the modes are given whether or not the crystal survives to each temperature, and leave out anharmonicity, thermal expansion and the spins' part.", "An instability between the calculated wavevectors could be missed, as could a weak one to a uniform strain.", "The Debye temperature is that of a Debye spectrum with the same mean frequency, and can lie far from the usual one, which rests on the sound waves.", "The dispersion's lines are in the reciprocal axes of the conventional cell, and run from Γ up to the wave that doubles the primitive cell. A point with * is interpolated, which is least sure for the lowest branches, and can make a real mode imaginary. At ζ = 0 the longitudinal modes have their shift for that direction.", "The values leave out spin–orbit coupling.", "The remaining notes are on the crystal's structure and ground state.", "The magnetic orders were compared without spin–orbit coupling, which is strong on Ir, and can change which is lowest.", "r²SCAN+U can choose the wrong magnetic order, or give one to a crystal that really has none."], "caution": "The crystal's structure or ground state is in some doubt; see the notes after the results.", "structure": {"cell": {"a": 5.145, "c": 10.314}, "sites": [["La", "2b", 0, 0, 0], ["Cr", "2c", "1/3", "2/3", 0.25], ["Ir", "2d", "2/3", "1/3", 0.25], ["O", "12i", 0.0024, 0.3732, 0.6466]], "relaxed_in": "r²SCAN+U (U = 1 eV on Cr)", "starting_structure": "a calculated one from the Open Quantum Materials Database"}, "values": {"has_imaginary_modes": false, "highest_frequency_cm-1": 712, "optical_frequencies_at_gamma_cm-1": [74, 74, 88, 88, 99, 107, 112, 112, 174, 200, 200, 204, 209, 229, 229, 255, 291, 296, 296, 312, 312, 320, 339, 339, 345, 346, 346, 441, 441, 448, 456, 456, 479, 479, 486, 489, 489, 529, 531, 561, 561, 562, 566, 566, 578, 578, 585, 585, 690, 692, 712], "frequencies_at_zone_boundary_cm-1": {"M": [18, 58, 60, 80, 87, 101, 107, 108, 112, 113, 142, 156, 163, 172, 221, 221, 229, 236, 265, 267, 270, 273, 295, 297, 298, 302, 324, 337, 346, 351, 446, 452, 453, 458, 461, 467, 474, 479, 488, 497, 499, 503, 563, 564, 571, 575, 587, 589, 620, 632, 654, 661, 668, 687], "A": [44, 44, 44, 44, 74, 74, 104, 104, 104, 104, 164, 164, 208, 208, 214, 214, 214, 214, 282, 282, 304, 304, 304, 304, 336, 336, 343, 343, 343, 343, 447, 447, 447, 447, 485, 485, 485, 485, 487, 487, 530, 530, 564, 564, 564, 564, 581, 581, 581, 581, 674, 674, 706, 706], "L": [55, 55, 75, 75, 82, 82, 108, 108, 114, 114, 148, 148, 167, 167, 219, 219, 237, 237, 267, 267, 272, 272, 293, 293, 302, 302, 329, 329, 350, 350, 450, 450, 455, 455, 459, 459, 482, 482, 494, 494, 498, 498, 564, 564, 572, 572, 587, 587, 625, 625, 658, 658, 679, 679]}, "dispersion_cm-1": {"(ζ, 0, 0)": {"ζ = 0": [0, 0, 0, 74, 74, 88, 89, 99, 107, 112, 127, 174, 200, 201, 204, 209, 229, 229, 255, 291, 296, 300, 312, 312, 320, 339, 343, 345, 346, 346, 441, 448, 456, 456, 462, 479, 482, 486, 489, 489, 529, 531, 561, 562, 565, 566, 578, 578, 585, 585, 621, 690, 692, 712], "ζ = 1/4*": [33, 54, 63, 83, 85, 96, 100, 101, 103, 110, 126, 159, 176, 183, 211, 215, 230, 231, 260, 274, 285, 288, 303, 310, 314, 321, 330, 338, 346, 349, 449, 450, 452, 459, 462, 467, 478, 484, 492, 501, 509, 510, 559, 562, 574, 578, 580, 586, 595, 616, 634, 666, 679, 704], "ζ = 1/2": [18, 58, 60, 80, 87, 101, 107, 108, 112, 113, 142, 156, 163, 172, 221, 221, 229, 236, 265, 267, 270, 273, 295, 297, 298, 302, 324, 337, 346, 351, 446, 452, 453, 458, 461, 467, 474, 479, 488, 497, 499, 503, 563, 564, 571, 575, 587, 589, 620, 632, 654, 661, 668, 687]}, "(ζ, ζ, 0)": {"ζ = 0": [0, 0, 0, 74, 74, 88, 89, 99, 107, 112, 127, 174, 200, 201, 204, 209, 229, 229, 255, 291, 296, 300, 312, 312, 320, 339, 343, 345, 346, 346, 441, 448, 456, 456, 462, 479, 482, 486, 489, 489, 529, 531, 561, 562, 565, 566, 578, 578, 585, 585, 621, 690, 692, 712], "ζ = 1/3*": [70, 70, 79, 79, 98, 98, 108, 113, 119, 124, 124, 129, 181, 181, 184, 198, 232, 232, 264, 264, 290, 290, 291, 306, 306, 308, 317, 317, 343, 348, 443, 454, 454, 454, 455, 455, 480, 482, 482, 497, 497, 502, 563, 563, 569, 574, 586, 586, 641, 641, 653, 664, 673, 673], "ζ = 1/2": [18, 58, 60, 80, 87, 101, 107, 108, 112, 113, 142, 156, 163, 172, 221, 221, 229, 236, 265, 267, 270, 273, 295, 297, 298, 302, 324, 337, 346, 351, 446, 452, 453, 458, 461, 467, 474, 479, 488, 497, 499, 503, 563, 564, 571, 575, 587, 589, 620, 632, 654, 661, 668, 687]}, "(0, 0, ζ)": {"ζ = 0": [0, 0, 0, 74, 74, 88, 88, 107, 112, 112, 147, 174, 200, 200, 205, 209, 229, 229, 279, 291, 296, 296, 312, 312, 320, 339, 339, 345, 346, 346, 441, 441, 456, 456, 479, 479, 486, 487, 489, 489, 529, 531, 561, 561, 566, 566, 578, 578, 585, 585, 645, 690, 692, 712], "ζ = 1/4*": [23, 23, 41, 63, 63, 96, 96, 98, 110, 110, 153, 172, 204, 204, 205, 209, 224, 224, 280, 287, 299, 299, 310, 310, 327, 340, 340, 343, 345, 345, 442, 442, 453, 453, 481, 481, 486, 487, 488, 488, 529, 530, 562, 562, 565, 565, 579, 579, 584, 584, 655, 686, 698, 711], "ζ = 1/2": [44, 44, 44, 44, 74, 74, 104, 104, 104, 104, 164, 164, 208, 208, 214, 214, 214, 214, 282, 282, 304, 304, 304, 304, 336, 336, 343, 343, 343, 343, 447, 447, 447, 447, 485, 485, 485, 485, 487, 487, 530, 530, 564, 564, 564, 564, 581, 581, 581, 581, 674, 674, 706, 706]}}, "density_of_states": {"bin_width_cm-1": 40, "percent_of_modes": [1, 6, 12, 4, 4, 7, 5, 10, 8, 0, 0, 12, 10, 0, 12, 4, 5, 2]}, "mean_frequency_cm-1": 354, "mean_frequency_by_element_cm-1": {"La": 107, "Cr": 302, "Ir": 196, "O": 430}, "debye_temperature_of_the_mean_frequency_K": 679, "widest_gap_cm-1": 88, "branch_groups": [{"branches": 18, "range_cm-1": [0, 246], "kinetic_energy_percent": {"La": 32, "O": 32, "Ir": 25, "Cr": 11}}, {"branches": 12, "range_cm-1": [255, 353], "kinetic_energy_percent": {"O": 69, "Cr": 22}}, {"branches": 12, "range_cm-1": [441, 531], "kinetic_energy_percent": {"O": 89}}, {"branches": 12, "range_cm-1": [559, 712], "kinetic_energy_percent": {"O": 94}}], "zero_point_energy_meV_per_atom": 65.9, "vibrational_free_energy_meV_per_atom": {"50 K": 66, "100 K": 64, "200 K": 54, "298 K": 37, "600 K": -52, "1000 K": -225}, "vibrational_entropy_J_per_K_mol_atoms": {"50 K": 1.8, "100 K": 5.6, "200 K": 13.4, "298 K": 20.2, "600 K": 35.2, "1000 K": 47.3}, "isochoric_heat_capacity_J_per_K_mol_atoms": {"50 K": 3.5, "100 K": 7.8, "200 K": 15.0, "298 K": 19.1, "600 K": 23.2, "1000 K": 24.3}, "isochoric_specific_heat_at_298_K_J_per_g_K": 0.358, "mean_on_site_force_constant_N_per_m": {"La": 117, "Cr": 329, "Ir": 718, "O": 200}, "rms_displacement_along_one_axis_at_298_K_Å": {"La": 0.087, "Cr": 0.071, "Ir": 0.065, "O": 0.092}, "rms_displacement_along_one_axis_at_0_K_Å": {"La": 0.037, "Cr": 0.038, "Ir": 0.027, "O": 0.057}, "rms_displacement_by_axis_at_298_K_Å": {"La": {"c": 0.07, "perpendicular to c": 0.094}, "Cr": {"c": 0.078, "perpendicular to c": 0.067}, "Ir": {"c": 0.072, "perpendicular to c": 0.061}, "O": {"c": 0.098, "perpendicular to c": 0.088}}}, "ground_state": {"method": "r²SCAN+U", "program": "dft", "energy_above_hull_meV_per_atom": 58, "magnetic_order": "antiferromagnetic"}, "notes_on_the_results": {"notes": ["The optical frequencies at Γ are without the shift of the longitudinal modes, which takes none above the highest.", "The zone's boundary is listed only where a wave doubles the cell. The softest mode there has 53% of its kinetic energy on La, 23% on Ir and 17% on O, and moves the atoms mostly perpendicular to c. La moves furthest.", "The forces are those of its calculated antiferromagnetic order at 0 K.", "The remaining notes are on the crystal's structure and ground state.", "The crystal has moments on Ir, which has no U, and in our tests on such compounds the gap in r²SCAN+U was typically a third of HSE06's."]}, "run_times": {"this_property": ["r²SCAN+U single point, 48 runs (spin-polarised): from 16 s (18 atoms, 256 k-points) to 4.2 min (36 atoms, 128 k-points) on 16 vCPUs, summing to 1.9 h.", "PBEsol+U single point, 13 runs (18 atoms, spin-polarised): from 8 s (32 k-points, light settings) to 43 s (48 k-points) on 4 vCPUs (Intel Xeon), summing to 5.2 min.", "PBEsol+U search for the lowest filling of the orbitals, 2 runs (18 atoms, 12 k-points, spin-polarised, light settings): 9 to 35 s each on 4 vCPUs (Intel Xeon).", "PBEsol+U relaxation (18 atoms, 108 k-points, spin-polarised, 6 steps): 29 s on 16 vCPUs (Intel Xeon).", "PBEsol+U single point with band energies, 3 runs (18 atoms, 256 k-points, spin-polarised): from 11 s (bands at 18 k-points) to 39 s (bands at 73 k-points) on 16 vCPUs (Intel Xeon), summing to 78 s.", "PBEsol+U DFPT permittivity and Born charges with their ground state (18 atoms, 256 k-points, further k-points of its own for the field's response, spin-polarised): 45 s on 16 vCPUs (AMD EPYC).", "phonopy, phonon spectrum and thermal properties from given force constants (18 atoms): 6 s on 4 vCPUs (AMD EPYC).", "phonopy, phonon density of states from given force constants (18 atoms): 4 s on 4 vCPUs (AMD EPYC).", "phonopy, phonon dispersion from given force constants (18 atoms): 1 s on 4 vCPUs (AMD EPYC).", "Together these used 32 vCPU-hours."]}}